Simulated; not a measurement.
{"formula": "SrCa2MgNi", "space_group": "P4/mmm", "property": "relaxed structure and formation energy", "method": {"name": "r²SCAN", "program": "dft", "known_error": "On magnetic metals in our tests, it missed measured formation enthalpies by 0.08 eV per atom and volumes by 2% on average. Its competing phases and elements may have used any of our builds. Put on one zero, their energies agreed within 0.13 meV per atom in nine of ten, but about one magnetic run in fifty ended in another state."}, "notes": ["A learned potential took the relaxation's first steps, and DFT finished it. No distortion of lower symmetry was looked for, except any that an order of spins or orbitals brings, so the crystal may be unstable against one.", "The hull is built from a list of measured and predicted phases of these elements, in the same method. Most of those were relaxed by a learned potential and then loosely by DFT, which in a few left the potential's cell as it was.", "In our tests the cohesive energies of 22 transition metals missed by 0.4 eV per atom on average, and a compound carries its elements' errors in proportion.", "The states at the Fermi level are averaged over about 0.1 eV.", "Our list of phases has no other structure of this formula, so none was compared.", "r²SCAN can give a metal moments that are too large, or that the real one lacks, and can choose the wrong order."], "values": {"formation_energy_eV_per_atom": 0.007, "energy_above_hull_meV_per_atom": 97, "cohesive_energy_eV_per_atom": 2.46, "band_gap_eV": 0.0, "states_at_fermi_level_per_eV_per_atom": 0.57, "unenhanced_sommerfeld_coefficient_mJ_per_K2_per_mol_of_atoms": 1.33, "density_g_per_cm3": 2.63, "volume_Å3_per_atom": 31.62, "magnetic_order": "ferromagnetic", "kind_of_order_is_decided_in_this_method": true, "net_moment_μB_per_formula_unit": 0.54, "dimensions_of_bonding": 3, "is_polar": false, "nearest_neighbours_Å": {"Mg–Ni": 2.65, "Ca–Ni": 2.73, "Sr–Ca": 3.8}, "neighbours": {"Sr": "8 Ca at 3.80 Å and 4 Mg at 3.87 Å [cuboctahedron]", "Ca": "2 Ni at 2.73 Å (180° apart), 4 Sr at 3.80 Å and 4 Mg at 3.80 Å", "Mg": "2 Ni at 2.65 Å (180° apart), 8 Ca at 3.80 Å and 4 Sr at 3.87 Å", "Ni": "2 Mg at 2.65 Å and 4 Ca at 2.73 Å"}, "shortest_distances_of_other_pairs_Å": {"Ca–Ca": 3.87}, "lowest_mixture_of_other_formulas": [{"formula": "Ca3Ni2", "space_group": "C2/m", "share_of_atoms": 0.5, "formation_energy_eV_per_atom": -0.102, "structure_is_from": "our own calculations"}, {"formula": "CaMg2", "space_group": "P6_3/mmc", "share_of_atoms": 0.3, "formation_energy_eV_per_atom": -0.131, "structure_is_from": "the Materials Project"}, {"formula": "Sr", "share_of_atoms": 0.2}], "energy_above_that_mixture_meV_per_atom": 97}, "structure": {"cell": {"a": 5.467, "c": 5.29}, "sites": [["Sr", "1a", 0, 0, 0], ["Ca", "2e", 0, 0.5, 0.5], ["Mg", "1c", 0.5, 0.5, 0], ["Ni", "1d", 0.5, 0.5, 0.5]], "relaxed_in": "r²SCAN", "before_relaxation": {"source": "a calculated one from the Alexandria database", "space_group": "P4/mmm", "cell": {"a": 5.516, "c": 5.247}, "sites": [["Sr", "1a", 0, 0, 0], ["Ca", "2e", 0, 0.5, 0.5], ["Mg", "1c", 0.5, 0.5, 0], ["Ni", "1d", 0.5, 0.5, 0.5]]}}, "notes_on_the_results": {"notes": ["The formation energy is relative to fcc Sr (ferromagnetic in r²SCAN, unlike the real metal; the moments lower that metal by about 8 meV per Sr atom), fcc Ca, hcp Mg and ferromagnetic fcc Ni."]}, "run_times": {"relaxation_and_ground_state": ["The learned potential PET-OMat, first guess at the structure, which DFT may not use (5 atoms): 8 s on 4 vCPUs (Intel Xeon).", "r²SCAN single point, 12 runs: from 5 s (5 atoms, 200 k-points, light settings) to 24 s (10 atoms, 100 k-points, spin-polarised, light settings) on 4 vCPUs, summing to 2.7 min.", "r²SCAN single point (20 atoms, 50 k-points, spin-polarised, light settings): 10 s on 16 vCPUs (AMD EPYC).", "r²SCAN relaxation (5 atoms, 250 k-points, spin-polarised, 4 steps): 40 s on 4 vCPUs (Intel Xeon).", "r²SCAN single point with band energies (5 atoms, 588 k-points, bands at 153 k-points, spin-polarised): 14 s on 16 vCPUs (Intel Xeon).", "Together these used 20 vCPU-minutes."]}}